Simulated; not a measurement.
{"step": "MoO(NH2)Cl3* → MoO(NH)Cl3* + H*", "face": "β-Mo₂N(001)", "about": "Part of a network of reactions for the thermal atomic layer deposition of Mo2N on itself. The slab was cut from the crystal at rev-vdW-DF2's lattice (a = 4.244, c = 7.987 Å), and is 10.3 Å thick, with its lowest 67% of atoms held and Mo and N outermost. In rev-vdW-DF2 it had the lowest surface energy of 12 endings with the film's own formula, of 8 low-index faces that aren't polar, each in its smallest cell. In rev-vdW-DF2's tests of this slab with Cl, CO and an adatom, a finer k-mesh than the energies' moved an energy of adsorption by up to 0.03 eV (1.3%), a wider cell (where the site was the same) by 0.01 eV (0.4%), and more held layers by 0.01 eV (0.6%), where the percentages are of those energies' mean size. In rev-vdW-DF2 3.5% of the bulk crystal's phonon modes are imaginary, down to 125i cm⁻¹, so it may distort, though this slab didn't. By that functional's static energies this ending would take up more N wherever the film is stable, so a lone fragment here binds to a face that would probably be partly covered. Vibrations are taken on a rigid slab, so by the reduced mass the stretch of a bond to one of its N, other than H's, can be a quarter or more too low. The film is taken to be this form of the crystal, though it may grow in another, or be amorphous.", "method": "Plane-wave PAW DFT in our DFT code. rev-vdW-DF2 made the structures and vibrations, from starts that learned potentials proposed, and r²SCAN+rVV10, optB88-vdW and RPBE are single points on those structures. optB88-vdW is close kin to rev-vdW-DF2, so their agreement shows little, and RPBE has no dispersion, so it binds large fragments too weakly. A star marks what is adsorbed. Each fragment is alone in its cell on a clean face, where a film that grows is crowded and rough. Energies are electronic, with no zero-point energy unless they say so. The slab is Mo72N36, with its lowest 72 atoms held, in a cell of 1.08 nm² by 27.5 Å, with a dipole correction. Its k-mesh is 2×2 shifted for structures and 3×3 shifted for energies, which are extrapolated from a Gaussian smearing of 0.2 eV. Each energy had a search for lower electronic states. rev-vdW-DF2's also tested for a magnet, and the other methods have spin only where it found one. Wavenumbers are with the slab held still, so by the reduced mass the stretch of a bond to one of its atoms is too low, by up to about half where that atom is much the lighter. Reactants and products are each at their lowest found, and apart, from runs that aren't among those timed here. Atoms count as bonded within 1.22 times the sum of their covalent radii plus 0.1 Å, and hollows of different stacking aren't told apart.", "search": "The learned potential PET-MAD began 18 scans and 40 guesses with the bonds half made, and refined the lowest, which it also tried at 24 other places. Another learned potential climbed from 32 copies of the lowest tops. DFT tried 2 of the lowest paths, and a lower one may exist. Moves between sites and conformers are taken to be faster than the step. One calculator jumped between all these structures, which is the likely cause of any warning on its trajectory's energy.", "known_errors": ["Against 15 barriers of small molecules on Ru, Rh, Ir and NiAl, derived from measurements (three are those of functionals that match molecular beams, one of them RPBE), the mean absolute error was 0.41 eV (46% of the mean size) in rev-vdW-DF2, 0.50 (55%) in r²SCAN+rVV10, 0.35 (39%) in optB88-vdW and 0.16 (18%) in RPBE. On average rev-vdW-DF2 put the 7 from the gas 0.56 eV (77%) too low, the 5 splittings on the surface 0.29 eV (31%) too low and the 3 recombinations 0.28 eV (22%) too high. In rev-vdW-DF2, 29 differences between them of over 0.2 eV (0.87 on average) were 58% off, and 86% had the right sign. So rev-vdW-DF2 missed our pass mark (0.2 eV and 25%, with differences under 50% off and 85% right in sign). RPBE met it. Trends between faces are barely tested. No measured case had a halogen, a precursor or a large ligand, or was on Mo or a silicide.", "In all 26 whole reactions that were checked against tabulated enthalpies (of metal halides, carbonyls and RuO₄), all four methods put the way from the gaseous precursor to the film too far uphill, by a mean 1.6 to 1.9 eV a molecule (47% to 57% of the mean size). Their spread doesn't show this error, and how it's shared among the steps is unknown.", "A random 162 steps were searched again on PET-MAD alone, about three times as hard and from another seed. In rev-vdW-DF2 its top was over 0.1 eV lower (about 14% of a typical barrier) in 24, and that much higher in 11. Only 10 of the lower ones were converged saddles that lead to the products, and those were at most 0.5 eV lower.", "As a test of the program alone, VASP made r²SCAN+rVV10 single points on the same structures for 1099 steps of smaller fragments without spin. Its barriers differed from our DFT code's by a mean 0.004 eV (0.6% of their mean size), and by at most 0.03."], "outcome": "The top is a saddle that was converged on DFT's forces, with a negative curvature along its mode. DFT relaxations from its two sides gave the structures before and after it. Those could stop at 0.05 eV/Å, so either may be a shelf and no true minimum.", "top_above_the_reactants_eV": {"rev-vdW-DF2": 1.56, "r²SCAN+rVV10": 1.68, "optB88-vdW": 1.59, "RPBE": 1.6, "range": "0.12 eV, 7% of their mean size (0.12 eV without RPBE)"}, "reaction_energy_eV": {"rev-vdW-DF2": 0.24, "r²SCAN+rVV10": 0.28, "optB88-vdW": 0.29, "RPBE": 0.31, "range": "0.07 eV, 25% of their mean size (0.05 eV without RPBE)", "signs": "agree"}, "rates": {"about": "By transition-state theory, at kT/h over the highest in free energy of the top and the two sides, with no tunnelling, diffusion or count of equivalent paths. Where two fragments meet, a constant is per site, and is to be multiplied by both coverages. The adsorbate's atoms vibrate harmonically on a rigid slab, with imaginary modes and those under 50 cm⁻¹ raised to that, which understates the entropy of what is loosely bound.", "°C": [200, 300, 400], "forward": {"rev-vdW-DF2_zero_point_change_to_the_top_eV": -0.21, "rev-vdW-DF2_prefactor_over_the_top_at_300_°C_per_s": "1.1e+13", "log10_rate_constant_per_s": {"rev-vdW-DF2": [-1.4, 1.2, 3.1], "r²SCAN+rVV10": [-2.7, 0.1, 2.1], "optB88-vdW": [-1.8, 0.9, 2.8], "RPBE": [-1.8, 0.8, 2.7], "range": [1.3, 1.1, 1.0], "range_without_RPBE": [1.3, 1.1, 1.0]}}, "backward": {"rev-vdW-DF2_zero_point_change_to_the_top_eV": 0.0, "rev-vdW-DF2_prefactor_over_the_top_at_300_°C_per_s": "9.1e+12", "log10_rate_constant_per_s": {"rev-vdW-DF2": [-1.1, 1.4, 3.1], "r²SCAN+rVV10": [-2.0, 0.6, 2.5], "optB88-vdW": [-1.1, 1.4, 3.2], "RPBE": [-0.8, 1.6, 3.3], "range": [1.2, 1.0, 0.8], "range_without_RPBE": [0.9, 0.8, 0.7]}}}, "in_rev-vdW-DF2": {"apart": {"MoO(NH2)Cl3*": "Mo to 4 Mo; Cl to 1 Mo (×2); N to 1 Mo; O to 1 Mo", "MoO(NH)Cl3*": "Mo to 4 Mo; Cl to 1 Mo (×2); N to 1 Mo; O to 1 Mo", "H*": "H to 4 Mo"}, "along_the_path": {"before": {"eV_against_the_top_on_the_structures_mesh": -1.34, "parting_N5–H6_Å": 1.02, "bonded": "Mo to 4 Mo; Cl to 1 Mo (×2); N to 1 Mo; O to 1 Mo"}, "top": {"eV_against_the_top_on_the_structures_mesh": 0.0, "parting_N5–H6_Å": 1.39, "bonded": "Mo to 4 Mo; Cl to 1 Mo (×2); N to 1 Mo; H to 1 Mo; O to 1 Mo"}, "after": {"eV_against_the_top_on_the_structures_mesh": -1.22, "parting_N5–H6_Å": 2.82, "bonded": "Mo to 4 Mo; Cl to 1 Mo (×2); N to 1 Mo; H to 4 Mo; O to 1 Mo"}}, "at_the_top": {"bonds_to_the_slab_Å": {"Mo1–Mo(s)": [2.77, 2.83, 3.02, 3.1], "Cl3–Mo(s)": [2.42], "Cl4–Mo(s)": [2.43], "N5–Mo(s)": [2.06], "H6–Mo(s)": [1.88], "O8–Mo(s)": [1.96]}, "own_bonds_Å": {"Mo1–Cl2": 2.38, "Mo1–Cl3": 2.59, "Mo1–Cl4": 2.53, "Mo1–N5": 1.95, "N5–H7": 1.02, "Mo1–O8": 1.86}, "bader_charge_e": -1.61, "bader_charges_e": {"Mo1": 1.6, "Cl2": -0.52, "Cl3": -0.56, "Cl4": -0.54, "N5": -1.08, "H6": 0.01, "H7": 0.4, "O8": -0.92}, "work_function_eV": {"clean": 4.15, "with_it": 5.51}, "d_band_centre_of_the_bonded_atoms_when_clean_eV": -0.3, "largest_move_of_a_slab_atom_Å": 0.19, "wavenumbers_cm-1": "1306i 65 75 105 127 140 147 164 171 212 232 271 280 290 330 410 467 538 586 644 680 999 1434 3389", "structure_Å": "Mo1 0.00 0.00 1.85; Cl2 -0.12 -0.19 4.22; Cl3 -1.69 1.93 2.20; Cl4 1.66 1.87 2.18; N5 -1.48 -1.27 1.85; H6 -1.83 -2.44 1.19; H7 -2.13 -1.39 2.63; O8 1.44 -1.18 1.80; Mo(s) 1.52 1.71 -0.24; Mo(s) -1.49 -1.24 -0.21; Mo(s) 1.49 -1.18 -0.16; Mo(s) -1.42 1.70 -0.20"}}, "run_times": ["a search for a fragment's poses with the learned potential PET-MAD (116 atoms): 1,462 s on 16 vCPUs (AMD EPYC).", "a search for a step's saddles with the learned potential PET-MAD (116 atoms): 1,931 s on 16 vCPUs (AMD EPYC).", "rev-vdW-DF2 search for a saddle and its ends in our DFT code, with the learned potential PET-MAD choosing the steps (116 atoms): 1,096 s on 16 vCPUs (Intel Xeon).", "rev-vdW-DF2 relaxation of a slab in our DFT code (108 atoms): 56 s on 16 vCPUs (AMD EPYC).", "rev-vdW-DF2 single point on a slab in our DFT code, with a search for lower electronic states, 3 runs (108 to 116 atoms): 31 to 1,487 s each on 16 vCPUs (AMD EPYC, Intel Xeon).", "r²SCAN+rVV10 single point on a slab in our DFT code, with a search for lower electronic states, 2 runs (108 to 116 atoms): 227 to 336 s each on 16 vCPUs (AMD EPYC, Intel Xeon).", "optB88-vdW single point on a slab in our DFT code, with a search for lower electronic states, 2 runs (108 to 116 atoms): 95 to 264 s each on 16 vCPUs (Intel Xeon).", "RPBE single point on a slab in our DFT code, with a search for lower electronic states, 2 runs (108 to 116 atoms): 82 to 122 s each on 16 vCPUs (Intel Xeon).", "searches for saddles and their ends with a learned potential, and not DFT (116 atoms): 36 s on one shared H100.", "rev-vdW-DF2 force constants of an adsorbate by finite differences in our DFT code, 2 runs (116 atoms): 456 to 487 s each on 16 vCPUs (AMD EPYC)."]}